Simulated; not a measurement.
{"property": "core-level binding energies and their shifts (XPS)", "surface": "Mo(110), with half a layer of O in threefold hollows (2×1)", "species": "What this step leaves on the surface.", "step": "Dissociative adsorption, on Mo(110), with half a layer of O in threefold hollows (2×1): Ti(NMe₂)₄ dissociates at its bond to NMe₂", "equation": "Ti(NMe₂)₄ → Ti(NMe₂)₃* + NMe₂*", "notation": "A star marks what is bound to the surface. NMe₂ is dimethylamido.", "molecules": ["Ti(NMe₂)₄, tetrakis(dimethylamido)titanium (TDMAT)"], "structure_from": "r²SCAN+rVV10 in our DFT code relaxed it, after a search with a learned potential. In that functional the step's energy is -3.47 eV, where a negative one is downhill. That doesn't show that the step occurs, and the product may have lower forms.", "series": ["Core levels after a step on several surfaces: Ti(NMe₂)₄ dissociates at its bond to NMe₂, changing the surface", "Core levels after a step on Mo(110), with half a layer of O in threefold hollows (2×1): M(NMe₂)₄ dissociates at its bond to NMe₂, changing the central atom M", "Core levels after a step on Mo(110), with half a layer of O in threefold hollows (2×1): TiL₄ dissociates at its bond to L, changing the ligand L"], "slab": "The slab was cut from the bulk crystal, with 4 atomic layers. The lowest 2 are held at the bulk's places. Here its cell has 64 Mo, 8 O, Ti, 8 C, 4 N and 24 H in all, on 1.12 nm², which makes 0.89 of the added species per nm². The pattern of O is borrowed from W(110).", "definition": "A binding energy is the energy that takes one electron out of that atom's core shell, with the other electrons relaxed and the nuclei held, as in the main line of an X-ray photoelectron spectrum (XPS). It counts from the Fermi level. For a shift from a gas, the clean face's work function is added. A shift is this line less the other, so that a positive one is a higher binding energy. Its initial-state part is the change in the depth of the shell's Kohn–Sham level without a hole, and its final-state part is the rest, which is negative where the hole is better screened. Satellites, multiplets and vibrations are left out.", "method": "Plane-wave PAW DFT in VASP 6.6.1, in r²SCAN, RPBE and PBEsol, all on that one structure, with a cutoff of 450 eV, real-space projectors, Gaussian smearing of 0.15 eV, a Γ-centred 3×3 mesh, and the Coulomb kernel cut off across the vacuum. The PAW files are Mo_sv, O, Ti_sv, C, N_GW and H. Each energy is the difference of two self-consistent total energies, with and without the hole (ΔSCF). The hole is spherical and has no spin, and the rest of the core is frozen. The runs have no spin. The electron goes to the Fermi level. Our own classical correction, for a charge and its mirror image with the calculated dipole, takes out the repulsion of the hole's periodic images. Charges are Bader's, from critic2, and count the hole's own. They're only a rough guide to a shift, since a hole makes its atom's basin swell, and the border between two atoms of one element moves easily. So a species' gain of Bader electrons overstates what the hole draws from the slab, most of all where its atom is bonded to the surface. A bond here is a distance within about 0.4 Å of the sum of two covalent radii.", "scale": "The calculation gives only differences, so each functional is made to match one measured line of each element, which no shift depends on: Ti 2p3/2 at 453.8 eV from the Fermi level in titanium (as given by the X-Ray Data Booklet); N 1s at 405.52 eV in NH3 gas (as given by Jana and Herbert, 2023); C 1s at 290.84 eV in CH4 gas (as given by Wang and Chong, 2025); Mo 3d5/2 at 227.9 eV from the Fermi level in molybdenum (as given by the X-Ray Data Booklet); O 1s at 539.9 eV in H2O gas (as given by Ozaki et al., 2016).", "known_errors": "Our lab check was on faces of metals, clean and with atoms or small molecules. r²SCAN missed 19 measured shifts of the substrate's own top atoms by 0.07 eV on average, or 20% of their mean size (RPBE by 0.06 eV and PBEsol by 0.06 eV), and by 0.1 at most, and had the right sign in 15 of the 15 of 0.2 eV or more. It missed 34 binding energies by 0.20 eV on average, or 0.05% (RPBE by 0.26 eV and PBEsol by 0.27 eV), and by 0.7 at most. In a change of those from one species or surface to another it missed by 0.29 eV, or 23% of the changes' mean size. That met our own marks. It had no case like this one, with such a species on this sort of substrate, so these values' errors may be larger. A transition metal's own line in a compound is less sure: r²SCAN missed 6 measured shifts of Ti, Cr, Fe and Co between gases by 0.45 eV on average, or 18% (HSE06 by 0.30 eV). The scale of Ti is set in a metallic crystal, and carries over to other materials less well. On such scales r²SCAN's binding energies of gases were off from measurements by -0.1 to +0.1 eV for Sn, -1.2 to -0.3 eV for Ti, -1.1 to -0.3 eV for Cr, +0.3 to +0.4 eV for Fe and +0.2 to +0.9 eV for Co (at most 0.3%), and no other element was tested. A distance between such a line and another element's has that error too, and shifts between like compounds should be surer. On the molecules by which we chose the PAW files, r²SCAN's shifts differed on average from those of all-electron PySCF, whose whole core relaxes, by 0.09 eV for Ti (3%; 3 molecules; 0.10 eV in the final-state part alone), 0.04 eV for N (1%; 8 molecules; 0.02 eV in the final-state part alone), 0.05 eV for C (1%; 10 molecules; 0.03 eV in the final-state part alone), 0.17 eV for Mo (3%; 4 molecules; 0.04 eV in the final-state part alone) and 0.03 eV for O (2%; 8 molecules; 0.05 eV in the final-state part alone). In tests on Al, Cu or Ru, a line moved by 0.02 eV on average and 0.07 at most with the holes twice as far apart, at the same coverage (6 holes, in PBEsol); by 0.01 eV on average and 0.02 at most with a finer k-mesh (6 holes, in PBEsol); by 0.04 eV on average and 0.14 at most with a cutoff of 600 eV and exact projectors (6 holes, in r²SCAN). At the top of a tall species the holes' distance moved one by 0.11 eV. No thicker slab of a metal was tested. No shift of a surface species from a free molecule was checked against measurements, and such a one also has the error of the face's vacuum level. The lines are for this coverage, and include the field of the species in the other cells. In three PBEsol tests outside metals, a quarter of the coverage moved a line by 0.14 to 0.37 eV, or 14 to 27% of the species' change to the vacuum level. A line also depends on its structure: bonds 0.02 Å shorter moved one molecule's Hf 4f by 0.22 eV.", "substrate": {"about": "Its own lines are of a hole in a supercell of 64 atoms of the bulk crystal, at the slab's calculated lattice. The scales' crystals have lattices of their own, so even a pure metal's line can differ a little from the one that sets its scale.", "binding_energy_eV": {"Mo 3d5/2": {"r²SCAN": 227.9, "RPBE": 227.9, "PBEsol": 227.9}}, "clean_face's_work_function_eV": {"r²SCAN": 5.09, "RPBE": 4.9, "PBEsol": 5.16}, "work_function_with_the_species_in_r²SCAN_eV": 3.58}, "lines": [{"line": "Ti 2p3/2", "atom": "Ti1", "which_is": "Ti in C6H18N3Ti, bonded to 3 N, and to 2 O of the surface", "atoms_like_it_with_itself": 1, "bond_lengths_ang": {"N": [1.92, 1.93, 2.08], "surface O": [1.97, 2.09]}, "height_over_the_clean_face's_outermost_heavy_atom_ang": 1.6, "doubt": "So cases with and without spin compare poorly.", "binding_energy_eV": {"RPBE": 455.26, "PBEsol": 455.18}, "shifts": [{"from": "free Ti(NMe2)4's Ti bonded to 4 N", "eV": {"r²SCAN": -0.09, "RPBE": -0.23, "PBEsol": 0.03}, "initial-state_part_in_r²SCAN_eV": 2.61, "final-state_part_in_r²SCAN_eV": -2.7}], "in_r²SCAN": {"bader_charge_without_and_with_the_hole_e": [2.06, 1.71], "species'_gain_of_bader_electrons_with_the_hole": 1.07, "correction_for_the_hole's_images_already_included_eV": 0.0}}, {"line": "N 1s", "atom": "N2", "which_is": "N in C2H6N, bonded to 2 C, and to 2 Mo of the surface", "atoms_like_it_with_itself": 1, "bond_lengths_ang": {"C": [1.46, 1.47], "surface Mo": [2.13, 2.21]}, "height_over_the_clean_face's_outermost_heavy_atom_ang": 0.7, "binding_energy_eV": {"r²SCAN": 398.22, "RPBE": 398.3, "PBEsol": 398.47}, "shifts": [{"from": "free Ti(NMe2)4's N bonded to 2 C and Ti", "eV": {"r²SCAN": 0.48, "RPBE": 0.43, "PBEsol": 0.63}, "initial-state_part_in_r²SCAN_eV": 2.7, "final-state_part_in_r²SCAN_eV": -2.22}], "in_r²SCAN": {"bader_charge_without_and_with_the_hole_e": [-1.2, -1.18], "species'_gain_of_bader_electrons_with_the_hole": 0.63, "correction_for_the_hole's_images_already_included_eV": -0.01}}, {"line": "C 1s", "atom": "C3", "which_is": "C in C2H6N, bonded to 3 H and N", "atoms_like_it_with_itself": 2, "bond_lengths_ang": {"H": [1.09, 1.1, 1.1], "N": [1.47]}, "height_over_the_clean_face's_outermost_heavy_atom_ang": 1.7, "binding_energy_eV": {"r²SCAN": 285.24, "RPBE": 285.23, "PBEsol": 285.18}, "shifts": [{"from": "free Ti(NMe2)4's C bonded to 3 H and N (the mean of 8 such atoms, at 290.83 eV in r²SCAN, which lie from 290.77 to 290.88)", "eV": {"r²SCAN": -0.5, "RPBE": -0.61, "PBEsol": -0.46}, "initial-state_part_in_r²SCAN_eV": 1.64, "final-state_part_in_r²SCAN_eV": -2.14}], "in_r²SCAN": {"bader_charge_without_and_with_the_hole_e": [0.3, -0.76], "species'_gain_of_bader_electrons_with_the_hole": 0.52, "range_of_the_like_atoms'_initial-state_shifts_from_this_one_eV": [0.0, 0.08], "correction_for_the_hole's_images_already_included_eV": -0.02}}, {"line": "N 1s", "atom": "N4", "which_is": "N in C6H18N3Ti, bonded to 2 C and Ti, and to Mo of the surface", "atoms_like_it_with_itself": 1, "bond_lengths_ang": {"C": [1.47, 1.48], "Ti": [2.08], "surface Mo": [2.35]}, "height_over_the_clean_face's_outermost_heavy_atom_ang": 1.4, "binding_energy_eV": {"r²SCAN": 398.16, "RPBE": 398.2, "PBEsol": 398.34}, "shifts": [{"from": "free Ti(NMe2)4's N bonded to 2 C and Ti", "eV": {"r²SCAN": 0.42, "RPBE": 0.33, "PBEsol": 0.49}, "initial-state_part_in_r²SCAN_eV": 2.55, "final-state_part_in_r²SCAN_eV": -2.13}], "in_r²SCAN": {"bader_charge_without_and_with_the_hole_e": [-1.24, -1.2], "species'_gain_of_bader_electrons_with_the_hole": 0.58, "correction_for_the_hole's_images_already_included_eV": -0.02}}, {"line": "N 1s", "atom": "N5", "which_is": "N in C6H18N3Ti, bonded to 2 C and Ti", "atoms_like_it_with_itself": 2, "bond_lengths_ang": {"C": [1.45, 1.45], "Ti": [1.92]}, "height_over_the_clean_face's_outermost_heavy_atom_ang": 2.9, "binding_energy_eV": {"r²SCAN": 397.82, "RPBE": 397.82, "PBEsol": 397.96}, "shifts": [{"from": "free Ti(NMe2)4's N bonded to 2 C and Ti", "eV": {"r²SCAN": 0.08, "RPBE": -0.05, "PBEsol": 0.12}, "initial-state_part_in_r²SCAN_eV": 1.82, "final-state_part_in_r²SCAN_eV": -1.74}], "in_r²SCAN": {"bader_charge_without_and_with_the_hole_e": [-1.23, -1.17], "species'_gain_of_bader_electrons_with_the_hole": 0.65, "correction_for_the_hole's_images_already_included_eV": -0.08}}, {"line": "C 1s", "atom": "C6", "which_is": "C in C6H18N3Ti, bonded to 3 H and N", "atoms_like_it_with_itself": 6, "bond_lengths_ang": {"H": [1.09, 1.1, 1.1], "N": [1.45]}, "height_over_the_clean_face's_outermost_heavy_atom_ang": 2.5, "binding_energy_eV": {"r²SCAN": 285.38, "RPBE": 285.38, "PBEsol": 285.31}, "shifts": [{"from": "free Ti(NMe2)4's C bonded to 3 H and N (the mean of 8 such atoms, at 290.83 eV in r²SCAN, which lie from 290.77 to 290.88)", "eV": {"r²SCAN": -0.35, "RPBE": -0.47, "PBEsol": -0.33}, "initial-state_part_in_r²SCAN_eV": 1.32, "final-state_part_in_r²SCAN_eV": -1.67}], "in_r²SCAN": {"bader_charge_without_and_with_the_hole_e": [0.36, -0.75], "species'_gain_of_bader_electrons_with_the_hole": 0.51, "range_of_the_like_atoms'_initial-state_shifts_from_this_one_eV": [-0.05, 0.32], "correction_for_the_hole's_images_already_included_eV": -0.08}}, {"line": "Mo 3d5/2", "atom": "Mo7", "which_is": "surface Mo bonded to O and 10 Mo, and to N of the species", "atoms_like_it_with_itself": 2, "bond_lengths_ang": {"O": [2.17], "Mo": "2.57 to 3.35", "species N": [2.35]}, "height_over_the_clean_face's_outermost_heavy_atom_ang": -0.9, "binding_energy_eV": {"r²SCAN": 228.02, "RPBE": 227.98, "PBEsol": 227.99}, "shifts": [{"from": "the substrate's own line", "eV": {"r²SCAN": 0.13, "RPBE": 0.09, "PBEsol": 0.1}, "initial-state_part_in_r²SCAN_eV": 0.29, "final-state_part_in_r²SCAN_eV": -0.16}], "in_r²SCAN": {"bader_charge_without_and_with_the_hole_e": [0.48, 0.04], "range_of_the_like_atoms'_initial-state_shifts_from_this_one_eV": [0.0, 0.08], "correction_for_the_hole's_images_already_included_eV": 0.0}}, {"line": "O 1s", "atom": "O8", "which_is": "surface O bonded to 3 Mo, and to Ti of the species", "atoms_like_it_with_itself": 2, "bond_lengths_ang": {"Mo": [2.05, 2.07, 2.17], "species Ti": [2.09]}, "height_over_the_clean_face's_outermost_heavy_atom_ang": 0.1, "binding_energy_eV": {"r²SCAN": 530.68, "RPBE": 530.7, "PBEsol": 530.94}, "in_r²SCAN": {"bader_charge_without_and_with_the_hole_e": [-1.19, -0.8], "range_of_the_like_atoms'_initial-state_shifts_from_this_one_eV": [0.0, 0.25], "correction_for_the_hole's_images_already_included_eV": 0.0}}, {"line": "Mo 3d5/2", "atom": "Mo9", "which_is": "surface Mo bonded to 2 O and 10 Mo, and to N of the species", "atoms_like_it_with_itself": 1, "bond_lengths_ang": {"O": [2.08, 2.1], "Mo": "2.57 to 3.25", "species N": [2.21]}, "height_over_the_clean_face's_outermost_heavy_atom_ang": -1.0, "binding_energy_eV": {"r²SCAN": 228.39, "RPBE": 228.35, "PBEsol": 228.35}, "shifts": [{"from": "the substrate's own line", "eV": {"r²SCAN": 0.5, "RPBE": 0.46, "PBEsol": 0.45}, "initial-state_part_in_r²SCAN_eV": 0.55, "final-state_part_in_r²SCAN_eV": -0.05}], "in_r²SCAN": {"bader_charge_without_and_with_the_hole_e": [0.81, 0.34], "correction_for_the_hole's_images_already_included_eV": 0.0}}], "agreement_of_the_functionals": {"shifts_whose_sign_they_agree_on": 5, "shifts_whose_sign_they_disagree_on": 0, "other_shifts_within_0.1_eV_of_zero_in_one_or_more": 3, "their_mean_span": "0.14 eV, or 45% of the shifts' mean size"}, "clean_face's_top_atoms'_binding_energies_in_r²SCAN_eV": ["O bonded to 3 Mo, 0.0 Å deep: 530.12", "Mo bonded to 2 O and 10 Mo, 1.1 Å deep: 228.29", "Mo bonded to O and 10 Mo, 1.2 Å deep: 228.05", "Mo bonded to 14 Mo, 3.4 Å deep: 228.01"], "structure": {"about": "In Å, with z along the outward normal. The atoms with lines are numbered, and the rest of the species and the slab's nearest atoms follow.", "cell_ang": [[10.891, 0.0, 0.0], [-3.63, 10.268, 0.0], [0.0, 0.0, 23.0]], "atoms": ["Ti1 0.00 0.00 0.00", "N2 3.62 -1.98 -0.93", "C3 3.85 -3.08 0.02", "N4 -2.01 0.48 -0.26", "N5 -0.16 -1.42 1.28", "C6 1.10 2.68 0.90", "Mo7 -1.64 0.48 -2.57", "O8 0.00 1.43 -1.52", "Mo9 2.21 -2.09 -2.62", "C -0.05 -2.85 1.05", "C -0.61 -1.17 2.64", "H 0.55 -3.32 1.84", "H -1.04 -3.33 1.07", "H 0.41 -3.06 0.09", "H -1.56 -1.67 2.84", "H -0.74 -0.10 2.81", "H 0.12 -1.54 3.37", "C 3.59 -0.77 -0.12", "H 3.23 0.11 -0.68", "H 2.89 -0.89 0.71", "H 4.58 -0.54 0.28", "H 3.04 -3.12 0.75", "H 4.80 -2.92 0.53", "H 3.90 -4.05 -0.48", "C -2.92 -0.45 0.43", "C -2.33 1.82 0.26", "H -2.76 -1.48 0.10", "H -3.96 -0.19 0.25", "H -2.75 -0.39 1.51", "H -1.65 2.57 -0.12", "H -3.35 2.10 -0.01", "H -2.26 1.82 1.36", "C 1.82 0.87 2.23", "N 0.97 1.24 1.12", "H 1.78 -0.20 2.42", "H 2.87 1.14 2.03", "H 1.52 1.40 3.15", "H 0.39 3.04 0.16", "H 0.93 3.22 1.83", "H 2.11 2.94 0.55", "O 0.81 -1.12 -1.40", "Mo 1.28 0.47 -2.81", "Mo 0.39 3.02 -2.79", "O 1.63 -3.82 -1.61", "Mo 4.78 -2.08 -2.72", "O 2.63 -6.31 -1.66", "O 6.23 -1.18 -1.62", "Mo 3.86 0.62 -2.84", "Mo 3.06 -4.69 -2.80", "Mo -4.20 0.43 -2.79", "Mo -0.66 -1.92 -2.81", "O -5.54 1.41 -1.63", "Mo -2.48 3.16 -2.84", "Mo 3.07 -0.80 -4.99", "Mo -2.37 -0.77 -5.00", "Mo 1.24 -3.36 -4.97", "Mo -0.54 1.78 -4.95", "Mo -3.27 -2.11 -2.76", "Mo 5.69 -4.55 -2.84", "O 7.11 -3.75 -1.63", "Mo 0.24 -4.55 -2.84", "Mo -3.26 1.79 -4.99", "Mo 3.96 -3.34 -5.01", "Mo 0.35 -0.78 -4.95"]}, "run_times": ["the ground state of a slab in VASP, in PBEsol and then RPBE and then r²SCAN (109 atoms): 4,335 s on 16 vCPUs (AMD EPYC).", "a core hole of a slab in VASP, in PBEsol and then RPBE and then r²SCAN, 9 runs (109 atoms): 2,805 to 5,353 s each on 16 vCPUs (AMD EPYC, Intel Xeon)."]}